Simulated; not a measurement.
{"material": "amorphous Nb₅₉Ti₁₈Ba₁₃Si₁₀ oxide", "nominal_atomic_percent": {"Ba": 4.11, "Nb": 18.64, "O": 68.4, "Si": 3.16, "Ti": 5.69}, "how_its_cells_were_made": "The learned potential PET-MAD-S 1.6 cooled 6 melts of about 99 atoms (starting temperature 3300 to 3700 K) at 72 to 82 K/ps, with its pressure corrected to DFT's, to 45% of their starting temperature, and then to 300 K in a few ps. VASP, in r²SCAN+rVV10 without spin, then relaxed each glass's atoms and volume at 0 K. Springs kept the hot anions from pairing. So fast a quench leaves more disorder than a real glass has, and the composition may really crystallise or unmix.", "cell": "Number 5 of 6. One cell's values scatter about the glass's.", "atoms_in_the_cell": {"Ba": 4, "Nb": 18, "O": 67, "Si": 4, "Ti": 5}, "structure": {"method": "A learned potential's quench, last relaxed in r²SCAN+rVV10 by our DFT code.", "cubic_cell_side_angstrom": 11.312, "positions_angstrom": {"Ba": [[6.45, 5.03, 5.34], [4.05, 7.07, 8.27], [7.96, 6.61, 11.3], [10.46, 0.87, 7.48]], "Nb": [[4.05, 8.17, 4.73], [4.71, 2.84, 7.68], [9.09, 9.23, 5.09], [2.28, 0.94, 9.71], [3.76, 2.5, 1.43], [9.9, 1.73, 0.99], [2.44, 10.72, 1.15], [2.89, 2.72, 4.71], [5.51, 11.11, 0.17], [0.75, 7.45, 5.46], [10.08, 5.06, 7.01], [10.21, 8.19, 8.49], [7.32, 9.81, 8.51], [5.59, 4.05, 10.66], [10.82, 3.68, 10.13], [2.27, 5.24, 0.2], [3.02, 0.07, 6.38], [6.79, 3.16, 2.05]], "O": [[3.9, 0.81, 4.65], [9.87, 5.09, 10.51], [6.76, 10.85, 10.13], [5.34, 7.37, 5.65], [4.5, 4.59, 7.42], [5.83, 8.97, 8.15], [9.96, 7.64, 5.05], [3.59, 6.63, 0.11], [1.39, 0.46, 5.38], [8.59, 9.27, 6.95], [7.45, 4.31, 3.18], [1.27, 4.71, 10.05], [3.56, 9.71, 5.93], [5.95, 2.98, 9.14], [1.14, 9.22, 4.59], [5.37, 2.08, 2.9], [9.46, 2.34, 10.53], [3.66, 3.84, 10.91], [2.83, 8.97, 1.38], [5.35, 9.19, 0.73], [4.88, 0.52, 7.16], [4.0, 0.24, 1.88], [10.45, 10.11, 9.32], [0.37, 5.74, 6.29], [8.36, 8.53, 9.43], [0.05, 3.02, 0.66], [3.68, 7.19, 3.15], [8.23, 1.89, 1.77], [10.18, 9.61, 3.13], [6.47, 11.0, 2.0], [10.14, 10.86, 5.25], [0.11, 8.48, 7.02], [11.29, 7.44, 9.59], [6.07, 7.35, 2.06], [2.47, 1.52, 0.32], [6.23, 2.48, 6.45], [1.23, 10.64, 10.82], [8.94, 4.42, 5.85], [5.33, 1.76, 0.29], [10.79, 8.93, 0.52], [2.61, 7.31, 5.83], [3.52, 2.08, 9.05], [2.18, 11.16, 8.08], [7.58, 9.0, 4.03], [1.16, 10.97, 2.42], [8.29, 8.9, 1.4], [0.77, 6.75, 3.69], [9.97, 7.1, 2.1], [10.88, 4.65, 2.67], [2.5, 2.07, 2.88], [4.98, 9.57, 3.61], [4.06, 4.01, 4.54], [6.53, 0.29, 4.94], [9.28, 6.52, 7.85], [7.25, 4.01, 0.31], [7.5, 0.26, 7.46], [10.86, 1.75, 2.75], [3.81, 10.9, 10.66], [5.07, 4.05, 1.46], [10.5, 3.6, 8.15], [0.7, 1.79, 9.47], [5.76, 5.71, 9.98], [10.12, 11.31, 0.39], [0.96, 6.25, 1.12], [3.04, 2.26, 6.59], [1.16, 3.44, 4.5], [2.31, 4.05, 1.69]], "Si": [[6.35, 0.83, 6.46], [10.96, 10.2, 10.85], [11.28, 6.18, 2.42], [9.84, 8.72, 1.84]], "Ti": [[0.36, 10.71, 4.13], [4.27, 7.71, 1.47], [5.29, 0.2, 3.55], [0.69, 3.18, 2.71], [6.69, 9.07, 2.35]]}}, "density": {"method": "The volume that VASP's r²SCAN+rVV10 gave after the learned potential's quench.", "known_error": "It was 4% from the measured density (root mean square) in 45 oxide glasses and dense films.", "g_per_cm3": 4.18}, "thermal_conductivity": {"method": "Calculated by the harmonic theory of Allen and Feldman, in r²SCAN+rVV10 without spin, by our plane-wave PAW DFT code. That relaxed the cell's atoms again at its volume, to 0.003 eV/Å, and found its force constants by perturbation theory, at 500 eV and Γ. They were interpolated to 4×4×4 wavevectors, with the long-ranged forces of the Born charges. A mode's diffusivity sums its couplings to the others by the heat flux, and we gave that sum's delta function a Gaussian's standard deviation of 1.1 meV, which is four spacings of the lower half of the modes. The modes have Bose–Einstein statistics, and the structure is frozen at every temperature. Anharmonicity, the long free paths of sound waves, any electrons' heat and a film's interfaces are left out.", "known_error": "It usually reads low, and it failed its check on films. For about 55 bulk oxide glasses at room temperature, it gave a median 0.8 of the measured value, and 0.65 to 1.1 for eight in ten. About a quarter of those were measured as diffusivities, which we multiplied by our own heat capacities. For 19 oxide and nitride films the median was 0.8 too, but that range was 0.5 to 1.6, and it predicted the changes between one laboratory's films no better than assuming none. In–Zn and In–Ga–Zn oxides read 0.45 to 0.75, and no oxide of Hf or Zr could be checked. Other temperatures are nearly unchecked, and the cold values can be much lower still, as Si₃N₄'s was at 100 K.", "at_300_k_w_per_m_k": 0.601, "along_x_y_and_z_at_300_k_w_per_m_k": [0.595, 0.541, 0.667], "by_temperature_w_per_m_k": {"100 K": 0.299, "150 K": 0.409, "200 K": 0.491, "250 K": 0.554, "300 K": 0.601, "400 K": 0.664, "500 K": 0.702, "600 K": 0.726}}, "dielectric_response": {"method": "Perturbation theory in r²SCAN+rVV10 by our DFT code, on a shifted 2×2×2 mesh, with the ions' part from the harmonic modes at Γ. One soft mode can dominate that part in a cell.", "known_error": "These weren't themselves checked against measurements. In 356 oxide cells both constants were a median 2% above those of a method in VASP, whose static constant erred by about 25% against measured oxides. That one was 1.6 to 1.8 times too high for five of nine films with much La or Zr, and only 0.4 to 0.6 of the four highest measured constants, those of Nb₂O₅, SrTa₂O₆, LaLuO₃ and a bismuth borate.", "electronic_dielectric_constant": 3.89, "static_dielectric_constant": 15.6, "mean_born_charges_e": {"Ba": 3.02, "Nb": 5.44, "O": -2.23, "Si": 3.81, "Ti": 4.81}}, "run_times": ["r²SCAN+rVV10 relaxation, perturbation theory with a field and Allen–Feldman sums in our DFT code (98 atoms): 657 s on 16 vCPUs (AMD EPYC)."]}